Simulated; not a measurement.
{"formula": "KPu(PO4)2", "space_group": "C2/m", "property": "effective masses", "method": {"name": "r²SCAN without spin–orbit coupling or phonons, as the bare bands' conductivity masses, averaged over each edge's carriers at 300 K", "program": "The DFT code and BoltzTraP2 26.3.1"}, "notes": ["A carrier's mass is the harmonic mean over directions.", "The distance to the next band is the least at one k-point, among the states within 0.1 eV of the edge.", "The masses are averaged over magnetic domains.", "A density-of-states mass is that of one band with both spins which would hold as many carriers.", "The moments are held in their order, which a real crystal may have lost at 300 K. Another order, even of nearly the same energy, can halve or double a heavy mass.", "Values are capped at 50 mₑ. A heavier mass is only rough, and the interpolation's noise can make it far too light.", "In reality an actinide's 5f bands are much changed by spin–orbit coupling and by correlation, which are left out, so the figures for any edge that is made of them are only a rough guide.", "Coordinates of k are in the reciprocal axes of the conventional cell.", "The remaining notes are on the crystal's structure and ground state.", "A partly filled 5f shell has several states in r²SCAN, and a calculation can end in one that is up to 0.1 eV per atom above the lowest, with another gap and another ranking of the magnetic orders.", "r²SCAN puts the filled 5f levels of plutonium too high and the empty ones too low, so the real gap may be much wider than r²SCAN's, as it was by 1.5 to 2 eV in our tests of three dioxides.", "r²SCAN can choose the wrong magnetic order, or give one to a crystal that really has none."], "caution": "Some of these results are doubtful; see the notes after them.", "values": {"electron_mass_mₑ": "over 50", "electron_masses_by_direction_mₑ": {"along b": 29, "along a": "over 50", "normal to the ab plane": "over 50"}, "electron_density_of_states_mass_mₑ": 20, "effective_density_of_conduction_states_at_300_K_per_cm3": 2.2e+21, "conduction_bottom_at": "near k = (0.12, 0.61, 0.32)", "distance_to_the_next_conduction_band_of_its_spin_eV": 0.18, "distance_to_the_conduction_bottom_of_the_other_spin_eV": 0.58, "hole_mass_mₑ": 3.5, "hole_masses_by_direction_mₑ": {"along b": 1.8, "at 16° from [10−1]": 3.7, "at 14° from [101]": "over 50"}, "hole_density_of_states_mass_mₑ": 3.7, "effective_density_of_valence_states_at_300_K_per_cm3": 1.8e+20, "valence_top_at": "zone-boundary point k = (1, 0, −0.5)", "distance_to_the_next_valence_band_of_its_spin_eV": 0.05, "distance_to_the_valence_top_of_the_other_spin_eV": 0.15}, "structure": {"cell": {"a": 8.535, "b": 5.497, "c": 8.155, "beta": 93.28}, "sites": [["K", "2a", 0, 0, 0], ["Pu", "2c", 0, 0, 0.5], ["P", "4i", 0.3663, 0, 0.7141], ["O", "4i", 0.2434, 0, 0.5634], ["O", "4i", 0.2998, 0, 0.8773], ["O", "8j", 0.029, 0.2716, 0.3136]], "relaxed_in": "r²SCAN", "starting_structure": "a calculated one from the Alexandria database"}, "ground_state": {"method": "r²SCAN", "program": "dft", "energy_above_hull_meV_per_atom": 59, "magnetic_order": "ferromagnetic", "kind_of_order_is_decided_in_this_method": false}, "notes_on_the_results": {"notes": ["Electrons, whose edge lies at a point near k = (0.12, 0.61, 0.32): 29.1 mₑ along b, 71 along a and 1600 normal to the ab plane, with a harmonic mean of 61. Their density-of-states mass, that of one band with both spins which would hold as many carriers as all their valleys do, is 19.8 mₑ. At the edge's own wavevector, the next band of its spin lies 0.35 eV higher. Among the states within 0.1 eV of the edge, that vertical distance falls to about 0.18 eV. The other spin's edge lies about 0.58 eV higher.", "Holes, whose edge lies at the zone-boundary point k = (1, 0, −0.5): 1.76 mₑ along b, 3.70 at 16° from [10−1] and 51 at 14° from [101], with a harmonic mean of 3.50. Their density-of-states mass, that of one band with both spins which would hold as many carriers as all their valleys do, is 3.66 mₑ. At the edge's own wavevector, the next band of its spin lies 0.31 eV lower. Among the states within 0.1 eV of the edge, that vertical distance falls to about 0.05 eV. The other spin's edge lies about 0.15 eV lower.", "HSE06 puts the conduction bottom at zone-boundary point k = (0.5, 0.5, 0), so the electrons' masses may differ from these.", "HSE06 puts the valence top at Γ, so the holes' masses may differ from these.", "The gap of these bands, 1.00 eV, is well under HSE06's, 2.14, so their edges may be other states than the real ones, or have other shapes.", "The remaining notes are on the crystal's structure and ground state.", "The ground state's moments on plutonium are the spins alone, without the orbital moments that spin–orbit coupling brings. The real moments on plutonium, and their order, may be quite different, or they may vanish.", "The magnetic order is undecided, since an order that lay near or below parallel spins in rougher runs has no final run on this structure.", "A distortion to a lower symmetry shifts atoms by up to 0.06 Å, which is averaged out in the structure that is given."], "on_the_method": {"known_error": "We have no test on magnets or on bands as narrow as its electrons' and holes', whose masses depend strongly on the functional, and whose real carriers often hop as small polarons."}}, "run_times": {"this_property": ["r²SCAN single point with band energies, 6 runs (12 atoms, 224 k-points, spin-polarised): from 69 s (bands at 146 k-points) to 1.9 min (bands at 320 k-points) on 16 vCPUs (Intel Xeon), summing to 9.3 min.", "BoltzTraP2, band interpolation and Boltzmann transport (12 atoms, 9 bands, 618 irreducible k-points): 11 s on 4 vCPUs (AMD EPYC).", "Together these used 2.5 vCPU-hours."]}}